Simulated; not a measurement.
{"formula": "Rb3Hg4F12", "space_group": "Im-3", "property": "relaxed structure and formation energy", "method": {"name": "r²SCAN", "program": "dft", "known_error": "On oxides and halides in our tests, it missed measured formation enthalpies by 0.07 eV per atom and volumes by 1% on average. Its competing phases and elements may have used any of our builds. Put on one zero, their energies agreed within 0.13 meV per atom in nine of ten, but about one magnetic run in fifty ended in another state."}, "notes": ["The values with spin–orbit coupling rest on a further run, with no atom moved. All the others leave it out.", "The hull is built from a list of measured and predicted phases of these elements, in the same method. Most of those were relaxed by a learned potential and then loosely by DFT, which in a few left the potential's cell as it was.", "The states at the Fermi level are averaged over about 0.1 eV.", "The formation energy is relative to bcc Rb, solid Hg and F₂ molecules."], "caution": "Some of these results are doubtful; see the notes after them.", "structure": {"cell": {"a": 8.934}, "sites": [["Rb", "6b", 0, 0.5, 0.5], ["Hg", "8c", 0.25, 0.25, 0.25], ["F", "24g", 0, 0.2507, 0.2758]], "relaxed_in": "r²SCAN", "before_relaxation": {"source": "a calculated one from the Alexandria database", "space_group": "Im-3", "cell": {"a": 9.084}, "sites": [["Rb", "6b", 0, 0.5, 0.5], ["Hg", "8c", 0.25, 0.25, 0.25], ["F", "24g", 0, 0.2438, 0.2811]]}}, "values": {"formation_energy_eV_per_atom": -2.004, "energy_above_hull_meV_per_atom": 2, "cohesive_energy_eV_per_atom": 2.77, "band_gap_eV": 0.0, "states_at_fermi_level_per_eV_per_atom": 0.27, "unenhanced_sommerfeld_coefficient_mJ_per_K2_per_mol_of_atoms": 0.65, "density_g_per_cm3": 5.99, "volume_Å3_per_atom": 18.76, "magnetic_order": "none", "formation_energy_with_spin_orbit_eV_per_atom": -1.999, "band_gap_with_spin_orbit_eV": 0.0, "states_at_fermi_level_with_spin_orbit_per_eV_per_atom": 0.28, "dimensions_of_bonding": 3, "is_polar": false, "nearest_neighbours_Å": {"Hg–F": 2.25, "Rb–F": 3.0}, "neighbours": {"Rb": "12 F (8 at 3.00 and 4 at 3.32 Å) [RbF₁₂ cuboctahedron]", "Hg": "6 F at 2.25 Å [HgF₆ octahedron, angles 84 to 96°]", "F": "2 Hg at 2.25 Å (168° apart) and 3 Rb (2 at 3.00 and 1 at 3.32 Å)"}, "shortest_distances_of_other_pairs_Å": {"Rb–Hg": 3.87}, "lowest_mixture_of_other_formulas": [{"formula": "RbHgF3", "space_group": "Pnma", "share_of_atoms": 0.526, "formation_energy_eV_per_atom": -2.174, "structure_is_by_analogy": true}, {"formula": "RbHgF4", "space_group": "C2/c", "share_of_atoms": 0.316, "formation_energy_eV_per_atom": -1.924, "structure_is_from": "Alexandria"}, {"formula": "HgF2", "space_group": "Fm-3m", "share_of_atoms": 0.158, "formation_energy_eV_per_atom": -1.614, "structure_is_from": "the Materials Project"}], "energy_above_that_mixture_meV_per_atom": 2}, "notes_on_the_results": {"notes": ["DFT reaches this structure both by itself and after a learned potential has taken the relaxation's first steps. No distortion of lower symmetry was looked for, except any that an order of spins or orbitals brings, so the crystal may be unstable against one.", "Through its 6 F, Hg shares corners with 6 Hg (Hg–F–Hg 168°). That count leaves out Rb.", "The RbHgF₃ in the mixture lies 11 meV per atom below a measured form, which is in space group Pm-3m (COD 1527534).", "Another structure of this formula, one from Alexandria in space group Im-3m, is level with the crystal, and has nearly the same volume.", "No lower state came from starting with parallel spins.", "By the formula's charges, there are holes on its Hg or its anions, which r²SCAN may spread too far. So the real crystal may have moments or a gap, as most other salts with such holes do in our calculations."]}, "run_times": {"relaxation_and_ground_state": ["The learned potential PET-MAD, first guess at the structure, which DFT may not use (19 atoms): 12 s on 4 vCPUs (AMD EPYC).", "r²SCAN single point, 6 runs (19 atoms): from 10 s (4×4×4 k-mesh, light settings) to 22 s (256 k-points) on 4 vCPUs (Intel Xeon), summing to 1.7 min.", "r²SCAN relaxation, 2 runs (19 atoms): 5 s (4×4×4 k-mesh, 4 steps) and 8 s (5×5×5 k-mesh, 8 steps) on 16 vCPUs (AMD EPYC).", "r²SCAN single point with band energies (19 atoms, 5×5×5 k-mesh, bands at 59 k-points): 9 s on 16 vCPUs (Intel Xeon).", "r²SCAN single point with density of states (19 atoms, 4×4×4 k-mesh, 8×8×8 k-mesh for the density of states): 8 s on 16 vCPUs (AMD EPYC).", "r²SCAN+SOC single point with density of states (19 atoms, 4×4×4 k-mesh, 8×8×8 k-mesh for the density of states): 20 s on 16 vCPUs (AMD EPYC).", "Together these used 21 vCPU-minutes."]}}